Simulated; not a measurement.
{"title": "Ligand's removal by a hydrogen atom, on α-cristobalite SiO₂(101) with 4.9 single silanols per nm²: first Si(nPr)(OMe)₃ binds at O–H and loses OMe as MeOH; and in this step an H atom takes the grafted group's nPr, as C₃H₈", "sort": "ligand's removal by a hydrogen atom", "process": "Steps of this sort occur in a plasma's half-cycle of atomic layer deposition. These molecules and this surface are one of many combinations that were calculated for comparison, and need not be a working process.", "equation": "O–Si(nPr)(OMe)₂* + H → O–Si(OMe)₂* + C₃H₈", "notation": "A star marks what is bound to the surface. The atoms before a grafted atom count the surface's hydrogens that its ligands have taken, and it may be bonded to more. nPr is propyl and OMe is methoxo.", "surface": "α-cristobalite SiO₂(101) with 4.9 single silanols per nm², carrying the product of O–H* + Si(nPr)(OMe)₃ → O–Si(nPr)(OMe)₂* + MeOH. Its Si atom is bonded to one O of the face's own", "molecules": ["Si(nPr)(OMe)₃, trimethoxy(propyl)silane", "H, hydrogen atom", "C₃H₈, propane"], "series": [{"series": "on α-cristobalite SiO₂(101) with 4.9 single silanols per nm²: first Si(OMe)₃L binds at O–H and loses OMe as MeOH; and in this step an H atom takes the grafted group's L, as HL", "what_changes": "the ligand L", "here": "nPr"}, {"series": "on α-cristobalite SiO₂(101) with 4.9 single silanols per nm²: first Si(nPr)(OMe)₃ binds at O–H and loses OMe as MeOH; and in this step an H atom takes the grafted group's L, as HL", "what_changes": "which ligand L reacts", "here": "nPr"}], "method": {"slab": "The slab was cut from the bulk crystal, with two sheets of tetrahedra. Its lowest layers are held at the bulk's places, and their cut bonds are capped with H. Its top was annealed with the learned potential PET-MAD-S 1.6, and r²SCAN+rVV10 then chose among several forms. The cell has r²SCAN+rVV10's own lattice constants. For this record DFT relaxed all but the 40 held atoms of the slab's 132 (Si₃₃C₅H₂₈O₆₆), in a periodic cell of 12.86 by 12.86 Å at 99° (1.63 nm²) that is 27.5 Å high.", "dft": "Plane-wave PAW DFT in our DFT code, with a cutoff of 540 eV (around which the plane waves fade out), the Γ point alone, Gaussian smearing of 0.01 eV and a dipole correction. Each gas is one molecule in a box, at the same cutoff. Structures were converged on r²SCAN+rVV10's own forces, to 0.03 eV/Å unless a doubt says otherwise, by our optimiser, in which a learned potential only chooses the next point. Each energy is then a single point with a search for lower electronic states, magnetic ones included. The values in HSE06-D3(BJ), rev-vdW-DF2, RPBE and ωB97M-V are such single points on r²SCAN+rVV10's structures, and not those methods' own minima or saddles. RPBE has no dispersion term, so can put a state that dispersion binds, as it does a large adsorbed molecule, far too high.", "search": "The radical was set down by rule at the most open site, and the path was sought in DFT from there. A wider search, with a learned potential, gave no path that DFT followed without other bonds changing. Each saddle has a negative curvature in DFT, and was followed down on both sides. Another path, or another reaction altogether, may exist.", "clusters": "A value “on a cluster” is the slab's in ωB97M-V, plus the named method's less ωB97M-V's on C3H11O3Si, which is cut from each structure around the reacting atoms, with H on its 3 cut bonds. A gas is its own cluster. Those runs are our DFT code's, all-electron and scalar-relativistic, with the functionals in x2c-TZVPPall with added diffuse functions, and with no counterpoise correction. CCSD(T) is on restricted Hartree–Fock orbitals, with a frozen core and frozen natural orbitals, in x2c-TZVPPall, and MP2 adds the step to x2c-QZVPPall with diffuse functions, without extrapolating. Whatever the cluster leaves out, such as most of a molecule's binding by dispersion, stays the hybrid's. As a test of the cut, the change from r²SCAN+rVV10 to ωB97M-V in the barrier differs by 0.01 eV between cluster and slab, or 0% of that value.", "zero_point_terms": "They are harmonic, from the vibrations of 15 atoms at and around the reacting bonds, with all the others held. Each is for r²SCAN+rVV10's own states, and needn't suit a method whose value is between others.", "warnings": "The optimiser's points go through the program's interface for dynamics, which can warn of a trajectory's energy whenever the search jumps to an unrelated structure. A real change of electronic state at a given structure shows against its single point, and is then listed as a doubt."}, "known_errors": ["This sort of step hasn't been checked against measurements. Where 17 of our saddles' energies from the gas were set against experiments, mostly for small molecules on silicon and metals, r²SCAN+rVV10 was off by 0.38 eV on average (70% of their mean size), and too low in 16. On the same structures the error was 0.30 eV (55%) in rev-vdW-DF2, 0.28 eV (51%) in RPBE.", "On our structures, mostly of non-metals, VASP's single points repeated 133 of r²SCAN+rVV10's barriers to 0.008 eV on average (1% of their mean size), and 159 reaction energies to 0.012 eV (1%). A finer k-mesh moved such values by under 0.01 eV on average (under 1%), and by 0.17 eV at most.", "Energies are electronic ones, extrapolated to no smearing, with no zero-point, thermal or entropy terms and no spin–orbit coupling. They hold for this slab and coverage, and the slab's size wasn't varied for this case."], "reacting_bonds": {"site_and_mechanism": "at the ligand's C", "bonds_to_form": ["H133–C115"], "bonds_to_break": ["Si112–C115"]}, "outcome": "One saddle was found on the path.", "values": [{"quantity": "barrier", "definition": "The energy of the saddle less that of the path's start. That minimum lies above the reactants apart in ωB97M-V, so there the rise from the gas is larger.", "eV": {"r²SCAN+rVV10": 1.19, "CCSD(T) on a cluster": 1.51, "HSE06-D3(BJ)": 1.31, "rev-vdW-DF2": 1.03, "RPBE": 1.08, "ωB97M-V": 1.46}, "agreement": "The slab's 4 methods with dispersion span 0.43 eV, or 36% of r²SCAN+rVV10's value.", "zero_point_term_to_add_eV": {"r²SCAN+rVV10": 0.07}}, {"quantity": "saddle's energy from the gas", "definition": "The energy of the saddle less that of the reactants apart. It's negative where the saddle lies below the gas's level.", "eV": {"r²SCAN+rVV10": 1.15, "CCSD(T) on a cluster": 1.5, "HSE06-D3(BJ)": 1.3, "rev-vdW-DF2": 1.0, "RPBE": 1.12, "ωB97M-V": 1.5}, "agreement": "The slab's 4 methods with dispersion agree on the sign, and span 0.50 eV, or 43% of r²SCAN+rVV10's value. RPBE, without dispersion, has the same sign as r²SCAN+rVV10.", "zero_point_term_to_add_eV": {"r²SCAN+rVV10": 0.08}}, {"quantity": "reverse barrier", "definition": "The energy of the saddle less that of the path's end.", "eV": {"r²SCAN+rVV10": 1.86, "CCSD(T) on a cluster": 2.06, "HSE06-D3(BJ)": 1.93, "rev-vdW-DF2": 1.81, "RPBE": 1.98, "ωB97M-V": 1.99}, "agreement": "The slab's 4 methods with dispersion span 0.18 eV, or 10% of r²SCAN+rVV10's value.", "zero_point_term_to_add_eV": {"r²SCAN+rVV10": -0.17}}, {"quantity": "largest rise", "definition": "Each method's own largest rise from one state to a later one, between the reactants and the products, among the states that it calculated. In r²SCAN+rVV10 it's from the path's start to the saddle.", "eV": {"r²SCAN+rVV10": 1.19, "CCSD(T) on a cluster": 1.51, "HSE06-D3(BJ)": 1.31, "rev-vdW-DF2": 1.03, "RPBE": 1.12, "ωB97M-V": 1.5}, "agreement": "The slab's 4 methods with dispersion span 0.47 eV, or 39% of r²SCAN+rVV10's value.", "zero_point_term_to_add_eV": {"r²SCAN+rVV10": 0.07}}, {"quantity": "adsorption energy", "definition": "The energy of the path's start less that of the reactants apart. It's negative where the gas binds, before it reacts. That state is only where the aimed path led.", "eV": {"r²SCAN+rVV10": -0.04, "CCSD(T) on a cluster": -0.01, "HSE06-D3(BJ)": -0.01, "rev-vdW-DF2": -0.03, "RPBE": 0.04, "ωB97M-V": 0.03}, "agreement": "The slab's 4 methods with dispersion lie on both sides of zero, and span 0.07 eV. RPBE, without dispersion, has the opposite sign to r²SCAN+rVV10.", "zero_point_term_to_add_eV": {"r²SCAN+rVV10": 0.01}}, {"quantity": "reaction energy", "definition": "The energy of the products apart less that of the reactants apart. It's negative where the step releases energy. The surface after was relaxed from this path's end, and may not be in its lowest form.", "eV": {"r²SCAN+rVV10": -0.4, "CCSD(T) on a cluster": -0.23, "HSE06-D3(BJ)": -0.3, "rev-vdW-DF2": -0.55, "RPBE": -1.14, "ωB97M-V": -0.16}, "agreement": "The slab's 4 methods with dispersion agree on the sign, and span 0.39 eV, or 98% of r²SCAN+rVV10's value. RPBE, without dispersion, has the same sign as r²SCAN+rVV10.", "zero_point_term_to_add_eV": {"r²SCAN+rVV10": 0.22}}, {"quantity": "reaction energy before anything leaves", "definition": "The energy of the path's end less that of the reactants apart.", "eV": {"r²SCAN+rVV10": -0.71, "CCSD(T) on a cluster": -0.56, "HSE06-D3(BJ)": -0.63, "rev-vdW-DF2": -0.82, "RPBE": -0.87, "ωB97M-V": -0.49}, "agreement": "The slab's 4 methods with dispersion agree on the sign, and span 0.33 eV, or 46% of r²SCAN+rVV10's value. RPBE, without dispersion, has the same sign as r²SCAN+rVV10.", "zero_point_term_to_add_eV": {"r²SCAN+rVV10": 0.25}}, {"quantity": "desorption energy of what leaves", "definition": "The energy of the products apart less that of the path's end. It includes the surface's relaxation afterwards, and no barrier to it was searched for.", "eV": {"r²SCAN+rVV10": 0.32, "CCSD(T) on a cluster": 0.33, "HSE06-D3(BJ)": 0.33, "rev-vdW-DF2": 0.27, "RPBE": -0.28, "ωB97M-V": 0.33}, "agreement": "The slab's 4 methods with dispersion agree on the sign, and span 0.06 eV, or 19% of r²SCAN+rVV10's value. RPBE, without dispersion, has the opposite sign to r²SCAN+rVV10.", "zero_point_term_to_add_eV": {"r²SCAN+rVV10": -0.02}}], "rate_constants": {"about": "log₁₀ of rates in s⁻¹ over one saddle at one site, by harmonic transition-state theory. Each takes its method's energies, and r²SCAN+rVV10's quantum vibrations of the atoms that the zero-point terms cover, with those under 50 cm⁻¹ raised to that. The spread is that of the methods with dispersion. It isn't the whole error, since tunnelling, other paths, anharmonic motion and the other atoms' entropy are left out. None is given where a barrier is too low for the theory, or from a molecule that the method binds by under 3kT. They haven't been checked against measurements, and aren't rates of growth or etching.", "tables": [{"of": "From the gas over the saddle. It's for a free site and an ideal gas at 1 Torr, and holds while adsorbed molecules mostly desorb again. None is given where they would mostly fill the site.", "rates": [{"celsius": 100, "log10_per_second": {"r²SCAN+rVV10": -10.9, "CCSD(T) on a cluster": -15.6, "HSE06-D3(BJ)": -12.9, "rev-vdW-DF2": -8.8, "RPBE": -10.5, "ωB97M-V": -15.5}, "spread_in_decades": 6.8}, {"celsius": 200, "log10_per_second": {"r²SCAN+rVV10": -7.5, "CCSD(T) on a cluster": -11.1, "HSE06-D3(BJ)": -9.1, "rev-vdW-DF2": -5.8, "RPBE": -7.1, "ωB97M-V": -11.1}, "spread_in_decades": 5.3}, {"celsius": 300, "log10_per_second": {"r²SCAN+rVV10": -5.2, "CCSD(T) on a cluster": -8.3, "HSE06-D3(BJ)": -6.5, "rev-vdW-DF2": -3.8, "RPBE": -4.9, "ωB97M-V": -8.2}, "spread_in_decades": 4.5}, {"celsius": 400, "log10_per_second": {"r²SCAN+rVV10": -3.6, "CCSD(T) on a cluster": -6.2, "HSE06-D3(BJ)": -4.8, "rev-vdW-DF2": -2.5, "RPBE": -3.4, "ωB97M-V": -6.2}, "spread_in_decades": 3.7}]}, {"of": "Backwards from the path's end over the saddle. The molecule can desorb instead, so this doesn't rank gases by how readily they react.", "rates": [{"celsius": 100, "log10_per_second": {"r²SCAN+rVV10": -11.2, "CCSD(T) on a cluster": -13.8, "HSE06-D3(BJ)": -12.1, "rev-vdW-DF2": -10.5, "RPBE": null, "ωB97M-V": -12.9}, "spread_in_decades": 3.3}, {"celsius": 200, "log10_per_second": {"r²SCAN+rVV10": -6.3, "CCSD(T) on a cluster": -8.4, "HSE06-D3(BJ)": -7.1, "rev-vdW-DF2": -5.8, "RPBE": null, "ωB97M-V": -7.7}, "spread_in_decades": 2.6}, {"celsius": 300, "log10_per_second": {"r²SCAN+rVV10": -3.2, "CCSD(T) on a cluster": -4.9, "HSE06-D3(BJ)": -3.8, "rev-vdW-DF2": -2.7, "RPBE": null, "ωB97M-V": -4.3}, "spread_in_decades": 2.2}, {"celsius": 400, "log10_per_second": {"r²SCAN+rVV10": -0.9, "CCSD(T) on a cluster": -2.4, "HSE06-D3(BJ)": -1.5, "rev-vdW-DF2": -0.6, "RPBE": null, "ωB97M-V": -1.9}, "spread_in_decades": 1.8}]}]}, "notes": ["Where two minima follow each other on the path, the saddle between them wasn't located. They can differ in conformation or in bonding."], "states": {"about": "All of these are r²SCAN+rVV10's, unless a key names another method. An atom's number is its place in the cell, and a bonded neighbour is any atom within about 1.3 times the sum of the covalent radii, which at a saddle can be a mere contact. Energies count from the surface before the step, with any arriving gas far away. An imaginary wavenumber is from DFT's curvature along a direction that the optimiser's model gave, so its size is a lower limit. Atoms' moments are Hirshfeld's. A slab's gap and edges are those of the whole thin slab at its k-points, surface states and underside included, so they aren't the material's own. Where a molecule has no bound empty level, its LUMO is a state of its box. The dipole is the whole cell's, and is positive where its positive end is on top.", "in_order": [{"state": "the surface before the step", "is": "a minimum", "lengths_Å": {"Si112–C115": 1.86}, "bonded_neighbours_Å": {"Si112": "O98 1.62, O129 1.64, O124 1.64, C115 1.86", "C115": "H121 1.10, H122 1.10, C114 1.54, Si112 1.86"}, "bader_charges_e": {"Si112": 3.22, "C115": -0.76}, "gap_eV": {"r²SCAN+rVV10": 6.18, "HSE06-D3(BJ)": 7.07}, "band_edges_from_the_vacuum_eV": {"r²SCAN+rVV10": {"highest_filled": -7.12, "lowest_empty": -0.93}, "HSE06-D3(BJ)": {"highest_filled": -7.84, "lowest_empty": -0.77}}, "dipole_e_Å": 0.48}, {"state": "the arriving gas", "is": "an atom of H", "bonded_neighbours_Å": {"H133": "none"}, "bader_charges_e": {"H133": 0.0}, "moments_muB": {"molecule": 1.0, "H133": 1.0}}, {"state": "the path's start", "is": "a minimum", "energy_eV": -0.04, "lengths_Å": {"H133–C115": 3.13, "Si112–C115": 1.86}, "bonded_neighbours_Å": {"Si112": "O98 1.62, O129 1.64, O124 1.64, C115 1.86", "C115": "H121 1.10, H122 1.10, C114 1.54, Si112 1.86", "H133": "none"}, "bader_charges_e": {"Si112": 3.22, "C115": -0.76, "H133": 0.01}, "moments_muB": {"cell": 1.0, "H133": 0.93}, "gap_eV": {"r²SCAN+rVV10": 4.68, "HSE06-D3(BJ)": 6.74}, "dipole_e_Å": 0.47}, {"state": "intermediate 1", "is": "a minimum", "energy_eV": -0.03, "lengths_Å": {"H133–C115": 3.11, "Si112–C115": 1.86}}, {"state": "the saddle", "is": "a saddle", "energy_eV": 1.15, "lengths_Å": {"H133–C115": 1.42, "Si112–C115": 2.16}, "angles_deg": {"Si112–C115–H133": 165}, "imaginary_wavenumber_per_cm": 1187, "bonded_neighbours_Å": {"Si112": "O98 1.62, O129 1.65, O124 1.65, C115 2.16", "C115": "H121 1.09, H122 1.09, C114 1.55, Si112 2.16", "H133": "none"}, "bader_charges_e": {"Si112": 2.77, "C115": -0.38, "H133": -0.07}, "moments_muB": {"cell": 1.0, "H133": 0.4, "Si112": 0.25}, "gap_eV": {"r²SCAN+rVV10": 2.12, "HSE06-D3(BJ)": 2.52}, "dipole_e_Å": 0.3}, {"state": "the path's end", "is": "a minimum", "energy_eV": -0.71, "lengths_Å": {"H133–C115": 1.09, "Si112–C115": 4.24}, "bonded_neighbours_Å": {"Si112": "O98 1.62, O129 1.64, O124 1.64", "C115": "H121 1.09, H133 1.09, H122 1.09, C114 1.52", "H133": "C115 1.09"}, "bader_charges_e": {"Si112": 2.52, "C115": 0.04, "H133": -0.02}, "moments_muB": {"cell": 1.0, "Si112": 0.65}, "gap_eV": {"r²SCAN+rVV10": 2.65, "HSE06-D3(BJ)": 3.22}, "dipole_e_Å": 0.35}, {"state": "the surface after the step", "is": "a minimum", "bonded_neighbours_Å": {"Si112": "O98 1.62, O129 1.64, O124 1.64"}, "bader_charges_e": {"Si112": 2.51}, "moments_muB": {"cell": 1.0, "Si112": 0.7}, "gap_eV": {"r²SCAN+rVV10": 2.68, "HSE06-D3(BJ)": 3.26}, "band_edges_from_the_vacuum_eV": {"r²SCAN+rVV10": {"highest_filled": -5.56, "lowest_empty": -2.89}, "HSE06-D3(BJ)": {"highest_filled": -6.05, "lowest_empty": -2.79}}, "dipole_e_Å": 0.36}, {"state": "the leaving gas", "is": "a molecule of C₃H₈", "lengths_Å": {"H133–C115": 1.09}, "bonded_neighbours_Å": {"C115": "H122 1.09, H121 1.09, H133 1.09, C114 1.52", "H133": "C115 1.09"}, "bader_charges_e": {"C115": 0.05, "H133": -0.02}, "homo_lumo_gap_eV": {"r²SCAN+rVV10": 7.93, "HSE06-D3(BJ)": 8.32}}]}, "structures": {"about": "Positions in Å of the reacting groups and the atoms that hold them, with the vacuum along +z. The slab is periodic in its plane, so two bonded atoms may be printed a cell apart. The minima and saddles are r²SCAN+rVV10's.", "the path's start": "O98 1.13 11.26 13.79; Si112 1.64 11.31 15.33; C113 -0.72 8.86 15.42; C114 -1.00 10.29 15.86; C115 0.22 10.98 16.49; H116 -1.61 8.41 14.98; H117 0.07 8.81 14.66; H118 -0.40 8.24 16.26; H119 -1.35 10.88 15.00; H120 -1.82 10.29 16.58; H121 -0.08 11.96 16.89; H122 0.58 10.41 17.35; O124 2.22 12.84 15.48; O129 2.94 10.34 15.56; H133 -1.39 9.77 18.88", "the saddle": "O98 1.19 11.29 13.76; Si112 1.60 11.27 15.33; C113 -0.80 8.88 15.47; C114 -1.06 10.33 15.85; C115 0.05 10.88 16.78; H116 -1.60 8.50 14.83; H117 0.14 8.77 14.91; H118 -0.74 8.25 16.35; H119 -1.13 10.95 14.95; H120 -2.03 10.40 16.35; H121 0.08 11.93 17.05; H122 0.74 10.20 17.29; O124 2.13 12.82 15.57; O129 2.93 10.34 15.60; H133 -0.72 10.71 17.97", "the path's end": "O98 1.12 11.22 13.86; Si112 1.72 11.31 15.36; C113 -0.97 8.66 15.32; C114 -1.71 9.81 15.98; C115 -1.60 9.77 17.50; H116 -1.01 8.72 14.23; H117 0.08 8.65 15.62; H118 -1.39 7.70 15.61; H119 -1.32 10.76 15.61; H120 -2.77 9.78 15.68; H121 -2.14 10.60 17.97; H122 -0.55 9.84 17.81; O124 2.28 12.85 15.47; O129 3.02 10.33 15.57; H133 -2.01 8.84 17.89"}, "run_times": ["search for the lowest product with the learned potential PET-MAD and D3(BJ), 2 runs (133 to 138 atoms): 655 to 911 s each on 16 vCPUs (AMD EPYC, Intel Xeon).", "first guesses at the step's saddles with the learned potential PET-MAD and D3(BJ) (138 atoms): 552 s on 16 vCPUs (AMD EPYC).", "relaxations with a learned potential, and not DFT (132 atoms): 39 s on one shared H100.", "checks of the proposed structures with the learned potential PET-MAD and D3(BJ) (138 atoms): 41 s on 8 vCPUs (Intel Xeon).", "r²SCAN+rVV10 relaxation in our DFT code, with the learned potential PET-MAD choosing the steps, 14 runs (112 to 132 atoms): 32 to 1,229 s each on 16 vCPUs (AMD EPYC, Intel Xeon).", "r²SCAN+rVV10 single point in our DFT code, with a search for lower electronic states, 18 runs (112 to 133 atoms): 43 to 396 s each on 16 vCPUs (AMD EPYC, Intel Xeon).", "r²SCAN+rVV10 relaxation of a molecule in our DFT code, with the learned potential PET-MAD choosing the steps, 4 runs (1 to 26 atoms): 27 to 72 s each on 8 vCPUs (AMD EPYC, Intel Xeon).", "r²SCAN+rVV10 single point of a molecule in our DFT code, with a search for lower electronic states, 4 runs (1 to 26 atoms): 26 to 58 s each on 8 vCPUs (AMD EPYC, Intel Xeon).", "search for the step's paths with the learned potential PET-MAD and D3(BJ) (133 atoms): 10,173 s on 16 vCPUs (AMD EPYC).", "rev-vdW-DF2 single point of a molecule in our DFT code, with a search for lower electronic states, 2 runs (1 to 11 atoms): 17 to 30 s each on 8 vCPUs (AMD EPYC, AMD EPYC 9755).", "RPBE single point of a molecule in our DFT code, with a search for lower electronic states, 2 runs (1 to 11 atoms): 10 s each on 8 vCPUs (AMD EPYC, AMD EPYC 9755).", "HSE06-D3(BJ) single point of a molecule in our DFT code, with a search for lower electronic states, 2 runs (1 to 11 atoms): 9 to 25 s each on 8 vCPUs (AMD EPYC, AMD EPYC 9755).", "ωB97M-V single point of a molecule in our DFT code, with a search for lower electronic states, 2 runs (1 to 11 atoms): 31 to 121 s each on 8 vCPUs (AMD EPYC, AMD EPYC 9755).", "rev-vdW-DF2 single point in our DFT code, with a search for lower electronic states, 3 runs (122 to 132 atoms): 55 to 110 s each on 16 vCPUs (AMD EPYC, Intel Xeon).", "RPBE single point in our DFT code, with a search for lower electronic states, 3 runs (122 to 132 atoms): 28 to 56 s each on 16 vCPUs (AMD EPYC, Intel Xeon).", "HSE06-D3(BJ) single point in our DFT code, with a search for lower electronic states (132 atoms): 14 s on one H200.", "ωB97M-V single point in our DFT code, with a search for lower electronic states (132 atoms): 27 s on one H200.", "HSE06-D3(BJ) single point in our DFT code, with a search for lower electronic states, 2 runs (122 to 132 atoms): 321 to 415 s each on 16 vCPUs (Intel Xeon, Intel Xeon 6975P-C).", "ωB97M-V single point in our DFT code, with a search for lower electronic states, 2 runs (122 to 132 atoms): 934 to 1,047 s each on 16 vCPUs (Intel Xeon, Intel Xeon 6975P-C).", "r²SCAN+rVV10 force constants by finite differences in our DFT code, 7 runs (122 to 133 atoms): 838 to 6,182 s each on 16 vCPUs (AMD EPYC, Intel Xeon).", "r²SCAN+rVV10 force constants by finite differences in our DFT code, 2 runs (1 to 11 atoms): 34 to 273 s each on 8 vCPUs (AMD EPYC, AMD EPYC 9755).", "r²SCAN+rVV10 search for saddles and their ends in our DFT code, with the learned potential PET-MAD choosing the steps (133 atoms): 1,930 s on 16 vCPUs (AMD EPYC).", "rev-vdW-DF2 single points on 4 structures in our DFT code, with a search for lower electronic states (133 atoms): 730 s on 16 vCPUs (Intel Xeon).", "RPBE single points on 4 structures in our DFT code, with a search for lower electronic states (133 atoms): 228 s on 16 vCPUs (AMD EPYC).", "HSE06-D3(BJ) single points on 4 structures in our DFT code, with a search for lower electronic states (133 atoms): 1,288 s on 16 vCPUs (Intel Xeon).", "ωB97M-V single points on 4 structures in our DFT code, with a search for lower electronic states (133 atoms): 2,258 s on 16 vCPUs (AMD EPYC).", "single points of a molecule or a capped cluster in HSE06-D3(BJ), ωB97M-V, r²SCAN+rVV10, in a triple-zeta basis, in our DFT code, 7 runs (1 to 18 atoms): 3 to 51 s each on 8 vCPUs (AMD EPYC, Intel Xeon).", "CCSD(T) of a molecule or a capped cluster in a triple-zeta basis, with MP2 in a quadruple-zeta one, in our DFT code, 4 runs (17 to 18 atoms): 83 to 382 s each on 16 vCPUs (AMD EPYC, Intel Xeon).", "CCSD(T) of a molecule or a capped cluster in a triple-zeta basis, with MP2 in a quadruple-zeta one, in our DFT code, 3 runs (1 to 11 atoms): 2 to 82 s each on 8 vCPUs (AMD EPYC, Intel Xeon)."]}